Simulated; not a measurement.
{"formula": "LaGeO3Cl", "space_group": "C2/m", "property": "orbital make-up of the electronic states", "method": {"name": "r²SCAN, with Löwdin's projections of the states", "program": "our DFT code", "known_error": "In our tests on 61 crystals, our DFT code and VASP agreed within 0.05 eV on a centre and 1 point on a share nine times in ten, but another choice of orbitals often changes a share by 10 to 60% of itself, and typically moves a centre by 0.1 eV, or by 0.3 for an early metal's d and 0.7 for a metal's p."}, "notes": ["Our DFT code projects the states on free atoms' orbitals, made orthogonal by Löwdin's method, and our own script averages over energy, so counts and shares are approximate.", "A shell's centre is the mean energy of the middle 80% of its filled states, over all its element's atoms, and its marks are the means around their 10% and 90% points. Its count includes its share of the bonds, so a formally empty shell has one too.", "What a shell has below the lowest energy that is counted, as in the 2s bands of N, O and F, is left out, so its count can be short.", "Energies are from the valence-band top, and states are counted down to −12 eV, or −17 for Ge 4s. A shell may have gaps between its marks, so its centre is a mean and needn't be a level. Weight in a distant band can pull a mark far out, and the centre too.", "The shares of the highest filled and the lowest empty state are means over any states that are degenerate with them. Those within 0.3 eV can differ, since a flatter band nearby can outweigh that state.", "The rest of the states lies in shells that aren't named, such as most elements' outer s, or in no orbital, as between the atoms. Most metals' empty p shells aren't projected on, so their neighbours' counts and shares take in part of that weight.", "The d shell of La is wide enough to take in part of the neighbours' states, so its weight in the filled states can be too high.", "The f shell of La is empty in the free atom, so its count is mixed in from other states, and its weight in the filled states depends much on the projection.", "r²SCAN puts the empty f levels of La too low, so their share of the lowest empty states can be too high.", "The remaining notes are on the crystal's structure and ground state.", "The gap in r²SCAN is typically 20 to 30% too narrow, by our tests."], "values": {"filled_shells": {"La 5d": {"electrons_per_atom": 1.1, "centre_eV": -2.11, "lower_mark_eV": -4.1, "upper_mark_eV": -0.5}, "La 4f": {"electrons_per_atom": 0.2, "centre_eV": -1.2, "lower_mark_eV": -3.5, "upper_mark_eV": -0.2}, "Ge 4s": {"electrons_per_atom": 0.6, "centre_eV": -6.77, "lower_mark_eV": -8.7, "upper_mark_eV": -4.6}, "Ge 4p": {"electrons_per_atom": 0.9, "centre_eV": -3.67, "lower_mark_eV": -5.2, "upper_mark_eV": -1.9}, "O 2p": {"electrons_per_atom": 4.9, "centre_eV": -1.72, "lower_mark_eV": -5.0, "upper_mark_eV": -0.3}, "Cl 3p": {"electrons_per_atom": 5.4, "centre_eV": -1.9, "lower_mark_eV": -2.8, "upper_mark_eV": -0.9}}, "shares_within_0.3_eV_of_the_valence_band_top_percent": {"O 2p": 90, "Cl 3p": 4, "La 5d": 3, "La 4f": 2, "the rest": 2}, "shares_within_0.3_eV_of_the_conduction_band_bottom_percent": {"Ge 4s": 28, "La 4f": 18, "La 5d": 14, "O 2p": 13, "Ge 4p": 1, "Cl 3p": 1, "the rest": 27}, "shares_of_the_highest_filled_state_percent": {"O 2p": 94, "La 5d": 2, "La 4f": 1, "the rest": 2}, "shares_of_the_lowest_empty_state_percent": {"Ge 4s": 28, "O 2p": 12, "La 4f": 12, "La 5d": 11, "the rest": 38}}, "structure": {"cell": {"a": 9.488, "b": 4.008, "c": 10.577, "beta": 105.13}, "sites": [["La", "4i", 0.2156, 0, 0.2131], ["Ge", "4i", 0.3725, 0, 0.5487], ["O", "4i", 0.1717, 0, 0.4531], ["O", "4i", 0.3466, 0, 0.7142], ["O", "4i", 0.4259, 0, 0.3895], ["Cl", "4i", 0.1143, 0, 0.9041]], "relaxed_in": "r²SCAN", "starting_structure": "a calculated one, made by putting other elements into a structure from the Materials Project or the Crystallography Open Database and relaxing it with the learned potential PET-OMat"}, "ground_state": {"method": "r²SCAN", "program": "our DFT code", "energy_above_hull_meV_per_atom": 60, "magnetic_order": "none"}, "run_times": {"this_property": ["Our DFT code, r²SCAN single point with density of states (12 atoms, 147 k-points, 1,350-point k-mesh for the density of states): 35 s on 16 vCPUs (Intel Xeon)."]}}